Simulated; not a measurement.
{"defect": "a vacancy of O", "place": "3.9 Å from the electrode's outer plane at interface 1, in the amorphous ZrO₂", "stack": "amorphous ZrO₂ between Pt(111) electrodes", "series": ["A vacancy of O, in a stack of amorphous ZrO₂ between Pt(111) electrodes, by its depth"], "model": "The clean cell has 210 atoms and an area of 101 Å², with sides of 10.0 and 10.0 Å. It repeats the electrode and the oxide with no vacuum, so it's a shorted capacitor with two interfaces, whose outer planes of metal are 19.4 Å apart. The electrode is 5 atomic planes of fcc Pt(111). It has r²SCAN's lattice. The oxide has its exact formula, with no further oxygen for the electrode. So thin a glass lies partly in layers along the electrodes. In r²SCAN this glass's bands lie about 0.5 eV higher in its middle than near its faces, which a charged defect feels, and which the given edges average out. The learned potential PET-MAD melted the oxide and cooled it over 19 ps to its bulk's density, with springs that kept the electrode whole and the layers from mixing. r²SCAN took the lowest of 2 such stacks, tried 14 local disturbances on it (none of the last round lowered it by over 0.06 eV), and relaxed its atoms and period. It is one model, and a real interface has many structures. A barrier comes from a straight line through the oxide's inner potentials, extended towards the metal, though in a glass they can bend. ", "method": "Plane-wave PAW DFT in our DFT code, with waves that fade out about a cutoff of 510 eV and end at 561, a shifted 2×2×1 k-mesh and 0.2 eV of Gaussian smearing, extrapolated to none. The meta-GGA r²SCAN and the screened hybrid HSE06 each relaxed all the atoms, and the meta-GGA LAK is a single point on r²SCAN's structures. Each functional's last run had a search for lower electronic states, and a free spin unless a note says otherwise. A hybrid gives the oxide the widest gap of these, and is the least suited to the metal. The learned potential PET-MAD relaxed 9 starts at this site. r²SCAN relaxed 3 of the resulting forms and the unrelaxed site, and then the lowest with its ions moved as for a higher and a lower charge. HSE06 began from r²SCAN's lowest, from any near rival of another charge, from the unrelaxed site, and with those moves if a level lay near the Fermi level. Before r²SCAN's lowest form was chosen, another learned potential relaxed 64 distortions of the best so far, and r²SCAN relaxed 3 of the new forms that it gave. The lattice is the clean stack's. Every formation energy includes r²SCAN's step to a 4×4×1 mesh, which is −0.01 eV. The oxide's band edges are its bulk's in the same functional, lined up by the potential at its inner atoms. A glass's lie in the tails of its bands. The cell is neutral, so any charge on the defect comes from the electrodes, whose Fermi level sets it. Every value is for this cell's 9.9 × 10¹³ defects per cm², with no correction to a lone defect. Inside the oxide that density favours smaller charges, lowers a positive defect's levels and raises a negative one's. No value has vibrations or temperature.", "known_errors": "Against 10 measured barriers for electrons, in stacks with stoichiometric interfaces, HSE06 was 1.34 eV off on average (42% of their size), mostly too low. That failed our check, as it did no better between like cases than predicting no change. Against 8 measured barriers for electrons, in stacks with oxidised interfaces, HSE06 was 0.80 eV off on average (25% of their size), mostly too low. That failed our check, as it did no better between like cases than predicting no change. A defect's shift of the barrier had the measured sign in 9 of 9 cases in HSE06, as a median over sites, though 7 of those medians were under 0.1 eV. No formation energy or size of a shift was checked. Where this model's barriers differ from a real gate's, a defect inside the oxide can take another charge there, and its energy differs by about its charge times that. In r²SCAN, doubling the cell's area (at one k-point) lowered the formation energies of charged defects inside the oxide by 0.07 to 0.21 eV in HfO₂ (four cases, averaging 3.5% of their mean size) and by 0.4 to 0.5 eV in SiO₂ (three, 23%). It moved two in amorphous Al₂O₃ by −0.1 and +0.7 eV, the second of which had rebuilt the small cell's glass, and two at an interface by up to 0.06 eV. A harder search, from other random starts, agreed within 0.02 eV in 22 of 23 sampled cases, and lowered one O vacancy in a glass by 1.4 eV (23%). Both used only PET-MAD. Further starts from another learned potential lowered 5 of 50 cases by over 0.1 eV, by a median of 0.4 eV (19%) and up to 4.8, and the method says whether this case had those. No search annealed, so a lower form can still be missed, above all in a glass.", "notes": ["In r²SCAN O198 has left its site, 3.0 Å from the electrode's outer plane at interface 1, in the amorphous ZrO₂, for a place 1.7 Å away and 2.9 Å from the electrode's outer plane at interface 1. So the values are of the defect together with that rearrangement.", "In HSE06 and r²SCAN the bonding also changed over 5 Å from the defect (5 bonds), which is particular to this model, and the bands' shifts include that dipole. Atoms there moved by up to 1.1 Å, so in another cell the energy could differ by half an eV or more.", "With a free spin HSE06 makes a false magnet of this electrode (0.48 μB on its average atom), so its values here have no spin.", "With a free spin LAK makes a false magnet of this electrode (0.45 μB on its average atom), so its values here have no spin."], "conventions": "A formation energy exchanges atoms with O₂ molecules. Edges and peaks count from the Fermi level, and the near atoms' places from the defect, with z rising through the oxide from interface 1 to 2. The barrier runs from the Fermi level to the oxide's conduction edge, and HSE06's is for its own relaxed stack. The bands' shift fades towards a far electrode because the two are shorted. The barrier's shift follows that of the bands back to the nearer interface, and a positive one raises the electrode's effective work function. A peak is one in the density of Kohn–Sham states on the oxide's atoms near the defect, between −5 and +2.8 eV, and isn't a charge transition level. An orbital of both spins that lay wholly on those atoms would count as two states. The energy of moving this site's O atom elsewhere is the vacancy's formation energy plus that of the O in its new place, in a separate cell with r²SCAN's structure, so the two don't interact. A negative scavenging energy means that the electrode's interior would take it. An O that is added at the interface often takes another's site and pushes that one along it or into the oxide, so its energy depends on this model's structure.", "the_site_in_the_clean_stack_in_r²SCAN": [{"atom": "O163", "bonds_angstrom": ["Zr 2.00", "Zr 2.16", "Zr 2.19"], "bader_charge": -1.31}], "formation_energy_eV": {"HSE06": 1.68, "LAK": 2.43, "r²SCAN": 2.31}, "scavenging_energies_eV": {"between the electrode's inner atoms": {"HSE06": 2.57, "LAK": 3.33, "r²SCAN": 3.21}}, "moving_its_O_to_the_nearer_interface_eV": {"HSE06": 0.29, "LAK": 1.1, "r²SCAN": 0.79}, "electron_barrier_of_the_clean_interface_eV": {"HSE06": 2.95, "LAK": 2.4, "r²SCAN": 2.41}, "shift_of_that_barrier_eV": {"HSE06": -0.66, "LAK": -0.52, "r²SCAN": -0.54}, "agreement_of_the_functionals": {"formation_energy": "the same sign in all, with a spread of 0.75 eV, or 35% of its mean size", "shift_of_the_barrier": "the same sign in all, with a spread of 0.14 eV, or 24% of its mean size"}, "relaxed_structure": {"HSE06": {"bonds_angstrom": {"Zr126": {"O198": 1.93, "O109": 2.01, "O177": 2.07, "O155": 2.12, "O111": 2.33, "O202": 2.45}, "Zr146": {"O147": 1.95, "O198": 2.0, "O203": 2.17, "O129": 2.19, "O194": 2.22, "Pt74": 2.92}, "Zr189": {"O93": 2.04, "O139": 2.05, "O103": 2.08, "O107": 2.08, "O151": 2.1, "O129": 2.38}}, "distances_across_the_vacancy_angstrom": {"Zr126–Zr146": {"now": 3.84, "clean": 3.27}, "Zr146–Zr189": {"now": 3.6, "clean": 3.29}, "Zr126–Zr189": {"now": 4.19, "clean": 4.07}}, "new_bonds_between_host_atoms_angstrom": {"Pt71–Zr186": 2.91, "Pt75–Zr186": 2.91, "O85–Zr122": 2.19, "Zr90–O177": 2.11, "Zr122–O136": 2.2, "Zr126–O202": 2.45, "O129–Zr186": 2.18, "O155–Zr162": 2.34, "O158–Zr188": 2.38, "O176–Zr192": 2.8}, "broken_bonds_angstrom": {"O85–Zr183": 3.06, "Zr87–O178": 3.49, "O109–Zr186": 3.57, "Zr122–O198": 4.47, "O147–Zr192": 3.03, "O158–Zr179": 3.36}, "largest_move_of_a_host_atom_angstrom": {"within 5 Å": 1.81, "beyond": 1.09}, "near_atoms_angstrom": {"O198": [0.15, -0.72, -0.86], "Zr126": [-1.36, -1.54, 0.0], "O103": [-0.67, 1.95, -0.76], "Zr146": [2.05, -0.1, -1.05], "O147": [2.15, -0.31, 0.89], "Zr189": [0.25, 2.18, 1.09], "O93": [-1.28, 1.18, 2.01], "O129": [1.83, 2.05, -0.68], "O202": [-2.95, 0.26, -0.46], "O111": [-0.24, -2.36, 1.88], "O155": [-2.61, -1.28, 1.69], "Zr76": [-2.57, 2.05, -1.46], "O139": [1.97, 2.1, 2.2], "O109": [-1.08, -3.52, -0.28], "O177": [-2.96, -2.1, -1.18], "Zr162": [-3.35, 0.94, 1.59], "Zr186": [0.49, 3.46, -1.67], "O203": [3.33, -1.78, -1.5], "O107": [0.35, 4.08, 0.25], "Pt74": [1.47, -0.05, -3.91], "O194": [4.09, 0.78, -1.06], "O151": [-0.41, 3.51, 2.57]}}, "r²SCAN": {"bonds_angstrom": {"Zr126": {"O198": 1.93, "O109": 2.02, "O177": 2.09, "O155": 2.16, "O111": 2.3, "O202": 2.47}, "Zr146": {"O198": 2.02, "O147": 2.03, "O203": 2.1, "O129": 2.21, "O194": 2.25, "Pt74": 2.84}, "Zr189": {"O93": 2.07, "O139": 2.08, "O103": 2.1, "O107": 2.16, "O151": 2.18, "O129": 2.38, "O147": 2.42}}, "distances_across_the_vacancy_angstrom": {"Zr126–Zr146": {"now": 3.85, "clean": 3.3}, "Zr146–Zr189": {"now": 3.45, "clean": 3.3}, "Zr126–Zr189": {"now": 4.15, "clean": 4.07}}, "new_bonds_between_host_atoms_angstrom": {"Pt71–Zr186": 2.94, "Pt75–Zr186": 2.95, "Zr122–O136": 2.21, "Zr126–O202": 2.47, "O129–Zr186": 2.16, "O147–Zr189": 2.42, "O155–Zr162": 2.31, "O158–Zr188": 2.33, "O176–Zr192": 2.59}, "broken_bonds_angstrom": {"Pt62–O203": 2.63, "Zr87–O178": 3.32, "O109–Zr186": 3.43, "O114–Zr162": 3.12, "Zr122–O198": 4.3, "O147–Zr192": 3.38, "O158–Zr179": 3.35}, "largest_move_of_a_host_atom_angstrom": {"within 5 Å": 1.66, "beyond": 1.02}}}, "other_minima_without_the_electronic_search": {"HSE06": [{"eV_higher": 0.53}, {"eV_higher": 0.6}], "r²SCAN": [{"eV_higher": 0.46}, {"eV_higher": 0.89}]}, "electrons": {"HSE06": {"oxide_edges_nearest_the_defect_in_the_clean_stack_eV": {"valence": -2.1, "conduction": 2.96}, "those_edges_as_the_layer_of_defects_shifts_them_eV": {"valence": -2.56, "conduction": 2.51}, "peaks_that_it_adds_in_that_gap": "none found", "bader_electrons_gained_by_the_electrode": 0.87, "bader_charges": {"Zr126": 2.68, "Zr146": 2.64, "Zr189": 2.67}, "their_changes_from_the_clean_stack": {"Zr126": -0.02, "Zr146": 0.01, "Zr189": -0.07}, "shift_of_the_oxide's_bands_eV_by_distance_from_that_interface": {"5 Å": -0.48, "8 Å": -0.43, "10 Å": -0.37, "13 Å": -0.26, "16 Å": -0.17}}, "LAK": {"oxide_edges_nearest_the_defect_in_the_clean_stack_eV": {"valence": -1.67, "conduction": 2.42}, "those_edges_as_the_layer_of_defects_shifts_them_eV": {"valence": -2.07, "conduction": 2.03}, "peaks_that_it_adds_in_that_gap": "none found", "bader_electrons_gained_by_the_electrode": 0.83, "bader_charges": {"Zr126": 2.66, "Zr146": 2.63, "Zr189": 2.68}, "their_changes_from_the_clean_stack": {"Zr126": -0.04, "Zr146": 0.01, "Zr189": -0.05}, "shift_of_the_oxide's_bands_eV_by_distance_from_that_interface": {"5 Å": -0.41, "8 Å": -0.35, "10 Å": -0.26, "13 Å": -0.19, "16 Å": -0.11}}, "r²SCAN": {"oxide_edges_nearest_the_defect_in_the_clean_stack_eV": {"valence": -1.56, "conduction": 2.44}, "those_edges_as_the_layer_of_defects_shifts_them_eV": {"valence": -1.97, "conduction": 2.03}, "peaks_that_it_adds_in_that_gap": "none found", "bader_electrons_gained_by_the_electrode": 0.79, "bader_charges": {"Zr126": 2.63, "Zr146": 2.59, "Zr189": 2.65}, "their_changes_from_the_clean_stack": {"Zr126": -0.03, "Zr146": 0.01, "Zr189": -0.05}, "spin_on_the_near_atoms_muB": 0.0, "shift_of_the_oxide's_bands_eV_by_distance_from_that_interface": {"5 Å": -0.43, "8 Å": -0.35, "10 Å": -0.27, "13 Å": -0.19, "16 Å": -0.11}}}, "in_a_second_code": {"about": "r²SCAN single points in VASP at 600 eV, on the same structures and 2×2×1 mesh, with and without spin, and with its own molecules' energies and our DFT code's step to the denser mesh.", "formation_energy_eV": 2.31, "shift_of_the_barrier_eV": -0.54}, "run_times": ["search of the defect's forms with the learned potential PET-MAD, 3 runs (209 to 211 atoms): 143 to 265 s each on 16 vCPUs (AMD EPYC, Intel Xeon).", "relaxation with r²SCAN in our DFT code, 13 runs (210 to 211 atoms): 99 to 433 s each on 16 vCPUs (AMD EPYC, Intel Xeon).", "single point with r²SCAN in our DFT code, 5 runs (210 to 211 atoms): 164 to 967 s each on 32 vCPUs (AMD EPYC, Intel Xeon).", "relaxation with r²SCAN in our DFT code, 6 runs (209 atoms): 387 to 3,324 s each on 32 vCPUs (AMD EPYC, Intel Xeon).", "relaxations with a learned potential, and not DFT, 3 runs (209 to 211 atoms): 6 to 13 s each on one shared H100.", "relaxation with r²SCAN in our DFT code, 4 runs (209 to 210 atoms): 16 to 34 s each on one H100.", "single point with r²SCAN in our DFT code, 5 runs (209 to 211 atoms): 14 to 34 s each on one H100.", "single point with HSE06 in our DFT code, 3 runs (210 to 211 atoms): 60 to 302 s each on one H200.", "relaxation with HSE06 in our DFT code, 6 runs (209 to 210 atoms): 32 to 54 s each on one H100.", "single point with HSE06 in our DFT code, 3 runs (209 to 211 atoms): 62 to 64 s each on one H100.", "single point with LAK in our DFT code (210 atoms): 1,994 s on 32 vCPUs (AMD EPYC).", "single point with LAK in our DFT code, 2 runs (210 to 211 atoms): 333 to 468 s each on 16 vCPUs (AMD EPYC).", "single point with LAK in our DFT code, 4 runs (209 to 211 atoms): 19 to 20 s each on one H100.", "survey of an interstitial's places with the learned potential PET-MAD, 2 runs (211 atoms): 93 to 127 s each on 16 vCPUs (AMD EPYC).", "single point with PBEsol in our DFT code, 2 runs (210 to 211 atoms): 248 to 423 s each on 32 vCPUs (AMD EPYC).", "single point with PBEsol in our DFT code (211 atoms): 27 s on one H100."]}